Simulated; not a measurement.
{"formula": "Ba2AgNpS5", "space_group": "Cmc2_1", "property": "band gap", "method": {"name": "HSE06, without phonons or spin–orbit coupling", "program": "dft", "known_error": "We have no test on such magnets, and in our tests on four magnetic dioxides of actinides HSE06 missed the measured gap by 0.3 eV on average."}, "notes": ["Spin–orbit coupling, which is left out, splits a partly filled f shell, and may change this gap markedly.", "Coordinates of k are in the reciprocal axes of the conventional cell.", "The remaining notes are on the crystal's structure and ground state.", "A partly filled 5f shell has several states in r²SCAN, and a calculation can end in one that is up to 0.1 eV per atom above the lowest, with another gap and another ranking of the magnetic orders.", "The ground state's moments on neptunium are the spins alone, without the orbital moments that spin–orbit coupling brings. The real moments on neptunium, and their order, may be quite different, or they may vanish.", "r²SCAN puts the filled 5f levels of neptunium too high and the empty ones too low, so the real gap may be much wider than r²SCAN's.", "r²SCAN+rVV10 can choose the wrong magnetic order, or give one to a crystal that really has none."], "structure": {"cell": {"a": 4.147, "b": 17.751, "c": 12.733}, "sites": [["Ag", "4a", 0, 0.0576, 0], ["Ba", "4a", 0, 0.3774, 0.1237], ["Ba", "4a", 0, 0.3892, 0.7465], ["Np", "4a", 0, 0.2973, 0.4221], ["S", "4a", 0, 0.0034, 0.6725], ["S", "4a", 0, 0.1534, 0.4329], ["S", "4a", 0, 0.1988, 0.0624], ["S", "4a", 0, 0.2105, 0.7857], ["S", "4a", 0, 0.4373, 0.3895]], "relaxed_in": "r²SCAN+rVV10", "starting_structure": "a calculated one from the Alexandria database"}, "values": {"band_gap_eV": 0.87, "gap_type": "indirect", "valence_top_at": "zone-boundary point k = (0, 1, 0)", "conduction_bottom_at": "zone-boundary point k = (0.5, 0.5, 0.5)", "least_direct_gap_eV": 1.1, "least_direct_gap_at": "zone-boundary point k = (0, 1, 0)", "band_gap_with_spin_orbit_eV": null}, "ground_state": {"method": "r²SCAN+rVV10", "program": "dft", "energy_above_hull_meV_per_atom": 64, "band_gap_eV": 0.57, "band_gap_with_spin_orbit_eV": 0.4, "magnetic_order": "antiferromagnetic"}, "notes_on_the_results": {"notes": ["HSE06 with spin–orbit coupling isn't set up here for magnets. The change that the coupling makes in r²SCAN+rVV10 would leave a gap of 0.70 eV, but what it does to this partly filled shell there needn't hold in HSE06."]}, "run_times": {"this_property": ["HSE06 single point with band energies, 2 runs (18 atoms, 20 k-points, bands at 6 k-points, spin-polarised): 12 to 58 min each on 16 vCPUs.", "PBEsol+U single point, 2 runs (18 atoms, 10 k-points, spin-polarised): 98 s to 3.9 min each on 4 vCPUs (Intel Xeon).", "PBEsol+U single point (18 atoms, 10 k-points, spin-polarised): 98 s on 16 vCPUs (Intel Xeon).", "PBEsol+U search for the lowest filling of the orbitals (18 atoms, 10 k-points, spin-polarised, light settings): 5.6 min on 4 vCPUs (Intel Xeon).", "Together these used 20 vCPU-hours."]}}